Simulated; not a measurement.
{"formula": "MnO2", "space_group": "R-3m", "property": "magnetocrystalline anisotropy and orbital moments", "method": {"name": "r²SCAN with spin–orbit coupling, in the projected form, by second variation", "program": "dft", "known_error": "On insulators with first-row d³ or high-spin d⁵ ions in our tests, it missed the measured anisotropy by up to 0.35 meV per magnetic atom. On eight of those in the DFT code, second variation missed by up to 0.13 meV, which was half of that crystal's measured value, and gave the wrong sign for one with a tiny anisotropy. r²SCAN has no unique form for spins that can tilt. On 60 random magnets with small cells, in the DFT code but with older PAW data and coarser k-meshes, the spin–orbit part in its multicollinear form, which we trust less, differed from the projected form's by a median of 21%, and had the other sign for 6. In the projected form, second variation came within 10% of self-consistent runs for 56 of the 58 of those that had both."}, "notes": ["These values belong to the calculated collinear order, which may well not be the real one, and another order would have others.", "The anisotropy field is 2K/M, the magnetic hardness is √(K/μ₀M²), and the bound on the energy product is for a coercivity as large as that field.", "The anisotropy is for 0 K, and includes the dipolar energy. We haven't tested the orbital moments against measurements.", "The remaining notes are on the crystal's structure and ground state.", "In our tests on oxides, the gap in r²SCAN with a U missed measured ones by 0.5 eV on average, and was about as often too wide as too narrow.", "r²SCAN+U+rVV10 can choose the wrong magnetic order, or give one to a crystal that really has none."], "caution": "Some of these results are doubtful; see the notes after them.", "structure": {"cell": {"a": 2.865, "c": 13.233}, "sites": [["Mn", "3a", 0, 0, 0], ["O", "6c", 0, 0, 0.2619]], "relaxed_in": "r²SCAN+U+rVV10 (U = 1.7 eV on Mn)", "starting_structure": "a calculated one from the Open Quantum Materials Database"}, "values": {"anisotropy_constant_MJ_per_m3": 0.68, "anisotropy_energy_meV_per_magnetic_atom": 0.13, "easy_axis": "c", "direction_is_clear_of_the_known_error": false, "anisotropy_field_T": 1.5, "magnetic_hardness_parameter": 0.83, "bound_on_the_energy_product_kJ_per_m3": 247, "spin_magnetisation_T": 1.12, "orbital_moments_μB": {"spins along c": {"Mn": -0.014, "O": 0.003}, "spins along a": {"Mn": -0.011, "O": 0.003}}}, "ground_state": {"method": "r²SCAN+U+rVV10", "program": "dft", "energy_above_hull_meV_per_atom": 71, "magnetic_order": "ferromagnetic", "kind_of_order_is_decided_in_this_method": false}, "notes_on_the_results": {"notes": ["Spin–orbit coupling is added to the collinear state by second variation. In r²SCAN the spin moments within atomic spheres are Mn 2.59 μB. This calculation leaves out the U, so its moments and gap differ from the ground state's. Without spin–orbit coupling, and on a rough k-mesh, the gap is about 1.9 eV.", "The easy axis comes out as c. Spins at right angles to it, along a, cost 0.134 meV per magnetic atom more, so K = 0.68 MJ/m³. In our tests on insulators semilocal functionals have missed by as much as this K, so which direction is easiest is in some doubt.", "In meV per magnetic atom, the energy along a less that along c is made of +0.202 from spin–orbit coupling in second variation and −0.069 from the dipolar fields between the atoms (without a sample's shape). Half the change in each element's spin–orbit energy is Mn +0.196, O +0.006. That splits what two elements cause together equally between them, and would add up to the first part if second order were exact.", "Orbital moments are means over a site's atoms, projected on orthogonalised (Löwdin) atomic orbitals, in second variation, and positive where parallel to the atom's spin.", "The dipolar part is summed over the spin density of the run without spin–orbit coupling. It leaves out each atom's field on itself, taking an atom to be all the points that lie nearest to it. With touching spheres as the atoms, it would be −0.060 meV per magnetic atom, in place of −0.069.", "In its projected form, r²SCAN sees the spin density only along the direction that is being tested, so a tilt of the spins away from that direction has no exchange field.", "The finest k-mesh has 2,048 points, with a smearing of 0.05 eV. The directions are compared by their free energies at that smearing. The PAW data and the cutoff, of 594 eV, are the defaults of the DFT code.", "The remaining notes are on the crystal's structure and ground state.", "The crystal's relaxation began in space group C2/m with 3 atoms in the primitive cell, and ended within 0.03 Å of the higher symmetry of space group R-3m.", "The crystal lies 71 meV per atom above another structure of this formula, a measured one (COD 1514234) in space group P4_2/mnm.", "The magnetic order is undecided, since the lowest states are too close to rank with confidence.", "The gap depends on the order: in r²SCAN+U+rVV10 and on the same k-points, another state, with opposed spins and no net moment, has a gap that is 0.24 eV wider."]}, "run_times": {"this_property": ["r²SCAN single point (3 atoms, 256 k-points, spin-polarised): 7 s on 4 vCPUs (Intel Xeon).", "NumPy and SciPy, dipolar sum over the spin density: 2 s on 4 vCPUs (Intel Xeon).", "r²SCAN single point with force-theorem magnetic anisotropy, continued from the converged state (3 atoms, 256 k-points, 2,048-point k-mesh for the non-self-consistent bands, spin-polarised): 31 s on 4 vCPUs (Intel Xeon).", "Together these used 2.7 vCPU-minutes."]}}